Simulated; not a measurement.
{"formula": "MnSiO3", "space_group": "I4_1/a", "property": "electric field gradients and quadrupole couplings", "method": {"name": "r²SCAN+U (U = 1.7 eV on Mn)", "program": "dft", "known_error": "In our tests on 74 crystals, none a known magnet or with a U, 83 quadrupole couplings lay typically 10% from the measured ones, but small ones can be far off, and in four salts with nearly degenerate d orbitals Fe's Mössbauer splittings were mostly 1.6 to 3 times too large."}, "notes": ["The gradients are for atoms at rest. Vzz is the tensor's principal value of largest size. A coupling is the size of eQVzz/h, for the isotope's tabulated quadrupole moment Q (Stone, IAEA, INDC(NDS)-0833, 2021). A site's number counts its element's sites in the structure's order.", "The gradients are those of the magnetic state, whose order, uneven filling of the orbitals or slight distortion can give a site a gradient or an asymmetry that the structure's symmetry forbids. Where it makes a site's atoms differ, the largest is given. An NQR line leaves out the hyperfine field of that order, which would split it.", "The remaining notes are on the crystal's structure and ground state.", "In our tests on oxides of divalent Mn or Ni, the gap in r²SCAN with a U was mostly too narrow, by up to 1.8 eV.", "r²SCAN+U can choose the wrong magnetic order, or give one to a crystal that really has none."], "caution": "Some of these results are doubtful; see the notes after them.", "values": {"sites": {"Mn1": {"Vzz_1e21_V_per_m2": 1.75, "asymmetry": 0.49, "Vzz_axis": "at 69° to its shortest bond (to O)", "isotope": "55Mn", "quadrupole_coupling_size_MHz": 14.0, "highest_NQR_line_MHz": 4.02}, "Mn2": {"Vzz_1e21_V_per_m2": 4.0, "asymmetry": 0.93, "Vzz_axis": "at right angles to c", "isotope": "55Mn", "quadrupole_coupling_size_MHz": 31.9, "highest_NQR_line_MHz": 8.54}, "Mn3": {"Vzz_1e21_V_per_m2": -4.15, "asymmetry": 0.85, "Vzz_axis": "towards a neighbouring O", "isotope": "55Mn", "quadrupole_coupling_size_MHz": 33.1, "highest_NQR_line_MHz": 8.97}, "Si1": {"Vzz_1e21_V_per_m2": -2.09, "asymmetry": 0.0}, "Si2": {"Vzz_1e21_V_per_m2": -0.79, "asymmetry": 0.0}, "Si3": {"Vzz_1e21_V_per_m2": 2.34, "asymmetry": 0.9}, "Si4": {"Vzz_1e21_V_per_m2": -2.94, "asymmetry": 0.37}, "O1": {"Vzz_1e21_V_per_m2": 5.22, "asymmetry": 0.37, "isotope": "17O", "quadrupole_coupling_size_MHz": 3.23, "highest_NQR_line_MHz": 0.944}, "O2": {"Vzz_1e21_V_per_m2": 9.17, "asymmetry": 0.21, "isotope": "17O", "quadrupole_coupling_size_MHz": 5.68, "highest_NQR_line_MHz": 1.69}, "O3": {"Vzz_1e21_V_per_m2": 8.78, "asymmetry": 0.52, "isotope": "17O", "quadrupole_coupling_size_MHz": 5.43, "highest_NQR_line_MHz": 1.56}, "O4": {"Vzz_1e21_V_per_m2": 4.7, "asymmetry": 0.38, "isotope": "17O", "quadrupole_coupling_size_MHz": 2.91, "highest_NQR_line_MHz": 0.85}, "O5": {"Vzz_1e21_V_per_m2": 7.87, "asymmetry": 0.46, "isotope": "17O", "quadrupole_coupling_size_MHz": 4.87, "highest_NQR_line_MHz": 1.41}, "O6": {"Vzz_1e21_V_per_m2": 5.11, "asymmetry": 0.09, "isotope": "17O", "quadrupole_coupling_size_MHz": 3.16, "highest_NQR_line_MHz": 0.947}}}, "structure": {"origin_choice": 2, "cell": {"a": 11.784, "c": 11.636}, "sites": [["Mn", "8c", 0, 0, 0], ["Mn", "8e", 0, 0.25, 0.3736], ["Mn", "16f", 0.126, 0.0082, 0.2411], ["Si", "4a", 0, 0.25, 0.125], ["Si", "4b", 0, 0.25, 0.625], ["Si", "8d", 0, 0, 0.5], ["Si", "16f", 0.1266, 0.0141, 0.7402], ["O", "16f", 0.03, 0.0627, 0.8268], ["O", "16f", 0.0342, 0.1469, 0.5355], ["O", "16f", 0.0474, 0.4589, 0.3634], ["O", "16f", 0.0655, 0.3333, 0.0341], ["O", "16f", 0.1403, 0.4728, 0.5567], ["O", "16f", 0.1703, 0.0401, 0.0462]], "relaxed_in": "r²SCAN+U (U = 1.7 eV on Mn)", "starting_structure": "a calculated one from the Materials Project"}, "ground_state": {"method": "r²SCAN+U", "program": "dft", "energy_above_hull_meV_per_atom": 63, "magnetic_order": "ferrimagnetic"}, "notes_on_the_results": {"notes": ["By Löwdin's projections, Mn1's d orbitals hold 5.24 electrons, and dxy + dx²−y² − (dxz + dyz)/2 − dz² is +0.01, with z along the axis of Vzz; Mn2's d orbitals hold 5.22 electrons, and dxy + dx²−y² − (dxz + dyz)/2 − dz² is +0.03, with z along the axis of Vzz; Mn3's d orbitals hold 5.21 electrons, and dxy + dx²−y² − (dxz + dyz)/2 − dz² is −0.03, with z along the axis of Vzz. These counts move charge from anions to cations, so they compare only between sites with like neighbours, and to about 0.03 electron. A positive imbalance makes Vzz more positive, but uneven p orbitals, which aren't counted, often outweigh it.", "Where the asymmetry is near 1, Vzz's sign and axis say little.", "The remaining notes are on the crystal's structure and ground state.", "The crystal lies 63 meV per atom above another structure of this formula, a measured one (COD 1544673) in space group P-1.", "Its opposed Mn moments are equal, as in an antiferromagnet, and it counts as ferrimagnetic only because no symmetry relates their sites."]}, "run_times": {"this_property": ["r²SCAN+U single point with electric field gradients (80 atoms, 4×4×4 k-mesh, spin-polarised): 88 s on 16 vCPUs (AMD EPYC).", "r²SCAN+U single point (80 atoms, 4×4×4 k-mesh, spin-polarised): 3.4 min on 16 vCPUs (Intel Xeon).", "Together these used 78 vCPU-minutes."]}}